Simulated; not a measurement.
{"material": "amorphous SiO₂/largely crystalline HfO₂ with an oxide layer of 50% Ta and 50% Tl", "family": "dipole layers between amorphous silica and largely crystalline hafnia", "design": {"dopant": "Tl", "codopant": "Ta", "share": 50}, "added_cations_1e14_per_cm2": {"Ta": 3.63, "Tl": 3.63}, "method": "Learned potentials made this structure. NEP89 quenched the two films, and PET-MAD relaxed them, and then, with every mass set to 25 u, melted the middle of the stack at 5000 K, held it at 3200 K for 4.5 ps, cooled it to 1400 K in 9 ps and then to 100 K, and relaxed it. r²SCAN at 500 eV (PAW, Γ point, dipole correction) then relaxed it for up to 12 steps, towards 0.12 eV/Å. Atoms tagged 0 stayed where the potentials put them, and those tagged 2 moved as one body. The undoped stacks' and crystalline oxides' values were calculated beforehand in the DFT code, with the same PAW files. A threshold shift is the vacuum step of a blank, which is the same stack with a layer of HfO₂, less this stack's.", "check_against_measurements": "This method missed its check: for six elements, differences between mean shifts were 0.32 V off, where 0.25 was allowed and predicting no change gives 0.44. That supports a large change's direction, and not its size. The other quantities are unchecked. No measured shift was compared for Tl.", "limits": "There is no silicon channel, gate metal or fixed charge, and the layer was put at the interface by hand. The potentials have no explicit long-range electrostatics. PET-MAD's energies favour large dipoles more than r²SCAN's do, so it probably exaggerates differences between layers. The slab's free faces can set its gap. The melt's height is fixed by an assumed volume for each oxide, which the added thickness mostly repeats.", "note": "This is one small glass. Its step scatters from glass to glass by 0.6 to 1.2 V, depending on the layer, so only the mean of many is a prediction. A state's shares are as the DFT code divides it among the atoms, and another division would give other shares.", "zero_of_the_shifts": "The blank only adds HfO₂ to HfO₂, which should shift nothing, yet its vacuum step lies 0.26 ± 0.05 V from that of the stack with no layer, for an unknown cause. So the zero of these shifts is unsure by about that much, and those from the blank were mostly more negative than the measured ones.", "threshold_shift_of_all_cells_V": {"mean": -0.627, "standard_error": 0.073, "cells": 128, "mean_from_the_stack_with_no_layer": -0.362}, "r2SCAN": {"vacuum_step_hafnia_less_silica_eV": -1.218, "slab_gap_eV": 3.944, "highest_filled_state_shares": {"O": 0.7, "Si": 0.0, "Hf": 0.02, "Tl": 0.26, "Ta": 0.02}, "lowest_empty_state_shares": {"O": 0.35, "Si": 0.01, "Hf": 0.03, "Tl": 0.53, "Ta": 0.08}, "threshold_shift_V": -0.607, "largest_force_left_eV_per_angstrom": 0.774, "dopants": {"Ta": {"effective_coordination_number": 4.9, "oxygen_bond_angstrom": 1.936, "share_of_its_oxygens_on_Si": 0.0, "share_of_its_oxygens_on_Hf": 0.72}, "Tl": {"effective_coordination_number": 3.49, "oxygen_bond_angstrom": 2.693, "share_of_its_oxygens_on_Si": 0.15, "share_of_its_oxygens_on_Hf": 0.69}}, "Si_O_Si_bridges": 48, "oxygens_on_one_Si": 0, "O_O_bonds": 0}, "structure_from_the_learned_potentials": {"cell_angstrom": [10.5, 10.5, 30.0], "elements": "O Si O O O O O O Si Si O O O Si O O O Si O O Si O O O Si Si O Si Si Si Si O O O O O O Si Si O Si O Si O O O O O Si Si O O O Si O O O Si O O Si O Si O O Si Si O O O O O Hf O O O Hf O O O O O O O O O Hf O Hf O O O O O O O Hf O O O O O Hf O Hf O O O Hf O Hf Hf Hf O O O Hf O Hf Hf O O O Hf Hf O Hf O Hf O O Hf O O O Hf O Hf Hf Hf O Hf O O O O O Tl O Ta Ta O Ta O Ta Tl Tl O O O Tl O O O", "tags": "11000011000111110101000110110001100010001001010111000100100101010110100021211122221122221212212211122111121222221212111121122122212211111212211111111111111111111111", "positions_angstrom": [[10.411, 4.097, 12.265], [0.741, 1.173, 9.509], [7.84, 9.416, 5.95], [8.157, 5.403, 7.739], [1.144, 0.239, 6.197], [3.814, 4.537, 5.937], [6.711, 8.8, 10.512], [6.738, 0.956, 10.008], [5.002, 1.686, 6.472], [2.759, 5.348, 6.9], [5.724, 2.92, 5.726], [4.513, 1.606, 12.404], [4.538, 10.219, 10.43], [4.38, 0.006, 12.042], [7.67, 4.966, 11.745], [6.059, 6.98, 12.372], [7.448, 3.324, 9.248], [9.309, 5.183, 11.612], [1.737, 1.59, 8.319], [2.893, 10.074, 12.602], [8.158, 5.497, 6.112], [0.932, 2.723, 5.999], [3.029, 6.828, 6.318], [9.438, 5.047, 10.0], [9.638, 8.287, 12.018], [9.995, 9.21, 9.002], [9.73, 8.555, 10.431], [1.002, 2.929, 11.833], [6.322, 9.556, 6.516], [4.019, 7.942, 6.934], [8.679, 4.283, 8.79], [5.461, 5.694, 10.23], [9.795, 6.654, 12.18], [1.177, 5.092, 6.799], [6.14, 9.698, 8.134], [0.122, 8.522, 5.954], [0.964, 1.5, 12.708], [4.744, 5.787, 8.796], [5.435, 4.437, 6.181], [9.903, 0.354, 9.052], [6.116, 5.476, 11.725], [5.652, 0.36, 5.856], [0.051, 3.935, 6.576], [5.105, 4.342, 12.415], [9.838, 3.474, 7.971], [4.938, 2.971, 10.258], [8.956, 8.503, 7.99], [1.46, 0.134, 10.547], [1.366, 10.479, 12.155], [6.16, 2.343, 9.374], [4.578, 7.365, 8.37], [5.369, 8.294, 6.102], [9.338, 4.465, 5.623], [6.619, 8.487, 12.108], [8.583, 6.984, 5.712], [2.973, 9.179, 6.843], [0.459, 2.514, 10.362], [1.333, 9.26, 6.8], [5.412, 1.902, 8.017], [2.615, 3.37, 11.786], [9.041, 8.372, 6.368], [5.559, 9.583, 12.745], [1.845, 1.586, 6.699], [8.164, 8.668, 12.635], [5.596, 4.886, 7.743], [4.254, 3.084, 11.733], [6.015, 10.019, 9.705], [3.397, 1.702, 6.289], [0.3, 9.313, 12.628], [3.217, 5.222, 8.482], [0.969, 8.95, 8.357], [6.674, 5.241, 5.482], [6.496, 7.756, 24.092], [9.458, 0.752, 19.18], [10.452, 6.018, 24.465], [1.448, 6.002, 20.807], [8.234, 9.524, 18.877], [6.59, 5.999, 20.548], [2.394, 9.514, 24.512], [5.199, 9.505, 24.461], [2.712, 4.258, 22.688], [10.493, 4.27, 22.502], [6.658, 9.627, 20.387], [9.36, 2.71, 20.874], [2.394, 6.008, 24.506], [7.968, 0.76, 22.701], [6.494, 0.757, 24.088], [7.64, 9.51, 24.518], [0.303, 4.291, 20.493], [10.499, 0.761, 22.505], [4.186, 9.83, 17.239], [10.444, 2.521, 24.456], [2.718, 0.759, 22.697], [1.76, 8.957, 16.839], [5.249, 7.751, 22.503], [7.971, 7.764, 22.707], [2.83, 9.259, 18.769], [1.764, 2.756, 17.059], [7.008, 9.681, 16.946], [5.242, 4.256, 22.495], [2.388, 2.513, 24.507], [7.015, 7.734, 18.818], [5.536, 0.872, 20.39], [9.368, 9.324, 20.791], [2.823, 2.58, 18.997], [0.001, 7.775, 22.512], [8.113, 5.894, 16.986], [7.965, 4.265, 22.695], [3.832, 6.008, 22.978], [7.635, 2.51, 24.507], [9.083, 6.014, 22.991], [1.244, 4.262, 24.085], [2.904, 5.957, 19.345], [5.248, 0.752, 22.5], [4.13, 9.578, 20.562], [5.197, 6.001, 24.457], [5.572, 7.846, 20.328], [9.952, 7.592, 15.317], [0.241, 7.694, 20.454], [8.073, 5.969, 19.098], [5.193, 2.509, 24.454], [1.596, 7.518, 18.769], [4.126, 5.989, 20.906], [1.25, 7.764, 24.095], [1.245, 0.762, 24.09], [5.678, 1.593, 15.772], [3.834, 9.509, 22.984], [7.64, 6.007, 24.516], [9.078, 2.514, 22.982], [9.553, 7.565, 18.786], [10.45, 9.522, 24.476], [3.829, 2.51, 22.977], [4.068, 2.508, 20.839], [7.02, 0.95, 18.65], [4.172, 7.554, 18.837], [8.304, 2.551, 19.153], [7.01, 4.177, 18.827], [6.49, 4.258, 24.083], [0.475, 0.628, 20.401], [9.087, 9.514, 22.996], [2.719, 7.761, 22.7], [5.551, 4.211, 20.358], [1.383, 2.5, 20.484], [9.333, 5.995, 20.846], [4.606, 1.491, 18.612], [9.62, 9.453, 17.286], [10.142, 4.182, 15.352], [2.324, 0.626, 15.619], [0.37, 5.9, 17.005], [0.23, 7.926, 17.085], [0.238, 3.873, 17.166], [2.028, 0.662, 18.873], [5.662, 0.505, 17.202], [1.612, 4.392, 18.835], [9.139, 5.842, 15.435], [5.963, 4.147, 15.768], [8.938, 0.574, 15.514], [6.691, 2.495, 20.667], [1.443, 9.348, 20.461], [9.332, 2.578, 17.283], [5.788, 7.597, 16.408], [4.133, 4.33, 18.866], [9.594, 4.377, 18.863], [7.788, 5.616, 14.291]]}, "structure_after_r2SCAN": {"cell_angstrom": [10.5, 10.5, 30.0], "elements": "O Si O O O O O O Si Si O O O Si O O O Si O O Si O O O Si Si O Si Si Si Si O O O O O O Si Si O Si O Si O O O O O Si Si O O O Si O O O Si O O Si O Si O O Si Si O O O O O Hf O O O Hf O O O O O O O O O Hf O Hf O O O O O O O Hf O O O O O Hf O Hf O O O Hf O Hf Hf Hf O O O Hf O Hf Hf O O O Hf Hf O Hf O Hf O O Hf O O O Hf O Hf Hf Hf O Hf O O O O O Tl O Ta Ta O Ta O Ta Tl Tl O O O Tl O O O", "tags": "11000011000111110101000110110001100010001001010111000100100101010110100021211122221122221212212211122111121222221212111121122122212211111212211111111111111111111111", "positions_angstrom": [[10.493, 4.057, 12.269], [0.75, 1.154, 9.511], [7.84, 9.416, 5.95], [8.157, 5.403, 7.739], [1.144, 0.239, 6.197], [3.814, 4.537, 5.937], [6.715, 8.769, 10.51], [6.768, 0.936, 9.997], [5.002, 1.686, 6.472], [2.759, 5.348, 6.9], [5.724, 2.92, 5.726], [4.554, 1.57, 12.415], [4.559, 10.209, 10.413], [4.405, -0.022, 12.023], [7.608, 4.928, 11.83], [6.083, 6.95, 12.415], [7.448, 3.324, 9.248], [9.281, 5.123, 11.762], [1.737, 1.59, 8.319], [2.922, 10.021, 12.56], [8.158, 5.497, 6.112], [0.932, 2.723, 5.999], [3.029, 6.828, 6.318], [9.349, 4.965, 10.102], [9.659, 8.254, 11.99], [9.995, 9.21, 9.002], [9.707, 8.581, 10.422], [1.037, 2.88, 11.835], [6.322, 9.556, 6.516], [4.019, 7.942, 6.934], [8.679, 4.283, 8.79], [5.436, 5.698, 10.238], [9.842, 6.65, 12.092], [1.177, 5.092, 6.799], [6.14, 9.698, 8.134], [0.122, 8.522, 5.954], [1.003, 1.443, 12.695], [4.744, 5.787, 8.796], [5.435, 4.437, 6.181], [9.903, 0.354, 9.052], [6.084, 5.455, 11.724], [5.652, 0.36, 5.856], [0.051, 3.935, 6.576], [5.081, 4.322, 12.42], [9.838, 3.474, 7.971], [4.97, 2.942, 10.27], [8.956, 8.503, 7.99], [1.479, 0.096, 10.524], [1.394, 10.439, 12.129], [6.182, 2.325, 9.37], [4.578, 7.365, 8.37], [5.369, 8.294, 6.102], [9.338, 4.465, 5.623], [6.639, 8.459, 12.107], [8.583, 6.984, 5.712], [2.973, 9.179, 6.843], [0.476, 2.479, 10.37], [1.333, 9.26, 6.8], [5.412, 1.902, 8.017], [2.645, 3.308, 11.765], [9.041, 8.372, 6.368], [5.577, 9.558, 12.734], [1.845, 1.586, 6.699], [8.185, 8.63, 12.635], [5.596, 4.886, 7.743], [4.27, 3.044, 11.732], [6.038, 10.004, 9.707], [3.397, 1.702, 6.289], [0.332, 9.268, 12.605], [3.217, 5.222, 8.482], [0.969, 8.95, 8.357], [6.674, 5.241, 5.482], [7.495, 7.17, 24.028], [10.455, 0.164, 19.124], [11.452, 5.432, 24.401], [2.443, 5.418, 20.752], [9.216, 8.947, 18.807], [7.595, 5.416, 20.469], [3.394, 8.928, 24.448], [6.198, 8.919, 24.397], [3.712, 3.672, 22.624], [11.493, 3.684, 22.438], [7.654, 9.043, 20.31], [10.355, 2.129, 20.802], [3.394, 5.422, 24.442], [8.968, 0.174, 22.637], [7.494, 0.171, 24.024], [8.64, 8.924, 24.454], [1.283, 3.712, 20.429], [11.499, 0.175, 22.441], [5.164, 9.286, 17.167], [11.444, 1.935, 24.392], [3.718, 0.173, 22.633], [2.749, 8.394, 16.797], [6.249, 7.165, 22.439], [8.971, 7.178, 22.643], [3.818, 8.676, 18.714], [2.753, 2.158, 17.008], [7.968, 9.098, 16.878], [6.241, 3.67, 22.432], [3.388, 1.927, 24.443], [7.995, 7.14, 18.734], [6.527, 0.282, 20.337], [10.358, 8.726, 20.72], [3.814, 2.0, 18.955], [1.001, 7.189, 22.448], [9.065, 5.282, 16.815], [8.965, 3.679, 22.631], [4.832, 5.422, 22.915], [8.635, 1.924, 24.443], [10.083, 5.428, 22.927], [2.244, 3.676, 24.021], [3.887, 5.376, 19.295], [6.247, 0.166, 22.436], [5.126, 8.996, 20.504], [6.197, 5.415, 24.393], [6.565, 7.255, 20.264], [10.997, 7.004, 15.224], [1.219, 7.108, 20.39], [9.056, 5.375, 19.004], [6.193, 1.923, 24.39], [2.571, 6.924, 18.698], [5.129, 5.416, 20.836], [2.25, 7.178, 24.031], [2.245, 0.176, 24.026], [6.745, 1.066, 15.721], [4.834, 8.923, 22.92], [8.64, 5.421, 24.452], [10.078, 1.928, 22.918], [10.534, 6.968, 18.706], [11.45, 8.936, 24.412], [4.828, 1.924, 22.913], [5.064, 1.922, 20.775], [8.016, 0.358, 18.574], [5.158, 6.982, 18.774], [9.288, 1.962, 19.09], [8.001, 3.592, 18.764], [7.49, 3.672, 24.02], [1.473, 0.049, 20.342], [10.087, 8.928, 22.932], [3.719, 7.175, 22.636], [6.549, 3.628, 20.29], [2.377, 1.926, 20.429], [10.317, 5.407, 20.759], [5.614, 0.933, 18.554], [10.588, 8.852, 17.202], [11.199, 3.594, 15.255], [3.293, 0.015, 15.571], [1.33, 5.314, 16.926], [1.219, 7.352, 17.033], [1.229, 3.267, 17.1], [3.042, 0.086, 18.832], [6.651, -0.04, 17.136], [2.59, 3.816, 18.765], [10.198, 5.26, 15.325], [7.033, 3.554, 15.292], [9.808, 0.026, 15.424], [7.691, 1.903, 20.597], [2.431, 8.756, 20.386], [10.32, 1.989, 17.204], [6.735, 7.01, 16.405], [5.119, 3.754, 18.816], [10.578, 3.785, 18.784], [9.025, 5.064, 13.95]]}, "run_times": ["melt and quench of 2 cells with the learned potential PET-MAD, 64 runs (164 atoms): 2,117 to 5,622 s each on 4 vCPUs (AMD EPYC, Intel Xeon).", "r²SCAN relaxation, 128 runs (164 atoms): 115 to 777 s each on 16 vCPUs (AMD EPYC, Intel Xeon).", "HSE06 single point, 4 runs (164 atoms): 643 to 810 s each on 16 vCPUs (AMD EPYC)."]}